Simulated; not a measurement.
{"material": "amorphous Si₅₇H₂₆N₁₇ at 2.243 g/cm³", "nominal_atomic_percent": {"H": 26.0, "N": 17.0, "Si": 57.0}, "how_its_cells_were_made": "Learned potentials (NEPs) cooled 6 melts of about 121 atoms (starting temperature 2800 to 3300 K) at 6.2 to 29 K/ps, at the stated density. Of several coolings of each, the amorphous one of lowest energy was annealed by the learned potential PET-MAD. The amorphous ones were 4 from NEP89 and 2 from the NEP fitted to PBEsol. VASP, in r²SCAN+rVV10 without spin, then relaxed each glass's atoms at 0 K. Springs hindered gas molecules from forming while it was hot. The density is an input. So fast a quench leaves far more dangling bonds than a real film has, and the composition may really crystallise or unmix.", "cell": "Number 6 of 6. One cell's values scatter about the glass's.", "atoms_in_the_cell": {"H": 32, "N": 20, "Si": 69}, "structure": {"method": "A learned potential's quench, last relaxed in r²SCAN+rVV10 by our DFT code.", "cubic_cell_side_angstrom": 11.855, "positions_angstrom": {"H": [[4.8, 1.93, 8.98], [1.4, 2.63, 3.35], [8.74, 3.61, 7.45], [5.95, 11.18, 5.02], [1.99, 7.02, 2.97], [4.48, 11.5, 8.2], [3.18, 8.1, 4.65], [2.14, 0.78, 10.11], [6.5, 10.31, 6.59], [8.03, 9.56, 10.18], [3.72, 7.36, 8.94], [4.82, 8.13, 3.14], [6.59, 2.75, 6.46], [2.04, 1.95, 0.78], [11.74, 6.69, 11.19], [6.35, 0.6, 0.92], [0.61, 7.54, 4.49], [8.83, 2.43, 5.51], [4.07, 3.9, 2.78], [10.51, 7.84, 1.66], [1.2, 10.01, 4.79], [5.37, 8.81, 5.4], [4.97, 2.86, 4.46], [2.8, 8.93, 1.37], [4.79, 9.13, 7.99], [2.73, 7.28, 6.83], [6.89, 8.0, 0.49], [3.52, 5.8, 10.68], [4.77, 10.16, 2.86], [3.25, 1.47, 6.81], [1.08, 7.45, 1.23], [6.99, 4.12, 8.23]], "N": [[5.77, 3.78, 10.52], [10.45, 11.19, 5.37], [11.6, 9.29, 11.84], [4.44, 10.8, 0.68], [0.08, 1.83, 5.61], [11.71, 11.03, 9.54], [2.38, 9.93, 8.66], [4.27, 1.08, 2.48], [10.2, 0.68, 7.73], [11.27, 10.15, 2.61], [2.29, 0.5, 4.59], [4.13, 10.39, 3.62], [0.87, 11.47, 6.95], [4.38, 1.74, 11.59], [2.06, 8.04, 10.71], [2.07, 11.37, 2.07], [11.64, 0.66, 3.22], [11.66, 0.13, 0.47], [3.33, 10.26, 6.14], [2.0, 10.63, 11.32]], "Si": [[2.23, 4.65, 4.9], [2.76, 9.55, 10.26], [7.98, 8.08, 2.63], [2.8, 10.35, 0.94], [11.09, 0.8, 9.2], [6.48, 4.39, 0.16], [2.58, 2.55, 7.6], [2.71, 6.72, 9.82], [5.57, 1.91, 3.29], [7.91, 4.72, 3.29], [9.66, 9.78, 6.07], [11.27, 0.44, 6.41], [6.36, 5.7, 4.8], [3.22, 11.8, 3.27], [4.05, 9.27, 4.92], [9.2, 1.98, 2.29], [10.99, 4.77, 5.61], [3.02, 2.84, 0.11], [5.62, 7.68, 11.61], [4.1, 4.34, 7.64], [1.55, 5.6, 2.86], [7.88, 7.98, 8.2], [7.76, 10.15, 7.35], [10.51, 9.29, 1.33], [10.73, 1.62, 0.57], [9.9, 4.19, 10.53], [11.2, 8.53, 7.37], [5.47, 2.11, 10.3], [0.29, 10.78, 11.18], [7.1, 3.04, 1.93], [7.66, 1.76, 6.13], [11.59, 3.79, 0.22], [0.73, 10.26, 8.2], [8.99, 6.19, 1.71], [1.46, 3.75, 10.47], [10.02, 3.77, 3.68], [0.81, 3.31, 6.25], [8.4, 11.72, 2.9], [1.89, 11.02, 5.64], [0.92, 1.49, 4.16], [10.58, 5.71, 8.9], [5.08, 5.95, 1.18], [3.31, 4.56, 1.67], [4.99, 9.85, 11.14], [7.28, 10.53, 11.02], [8.3, 5.64, 11.37], [0.39, 11.48, 2.02], [11.17, 5.11, 2.11], [11.34, 7.12, 5.37], [9.96, 7.92, 9.26], [1.34, 1.78, 9.35], [9.5, 1.88, 10.55], [3.82, 10.24, 7.77], [8.42, 0.47, 7.9], [9.32, 4.94, 7.12], [4.86, 0.59, 0.92], [9.21, 7.95, 4.7], [6.8, 6.77, 9.84], [0.67, 7.84, 11.72], [6.81, 0.39, 4.49], [2.44, 5.82, 6.92], [4.52, 4.33, 5.35], [8.26, 10.05, 1.29], [5.89, 7.1, 3.04], [5.93, 4.74, 9.07], [1.08, 5.42, 8.81], [7.93, 6.66, 6.29], [7.51, 0.83, 10.08], [10.47, 11.27, 3.69]]}}, "density": {"method": "It's an input.", "g_per_cm3": 2.24}, "pressure": {"method": "The static pressure at that density, in r²SCAN+rVV10 by our DFT code.", "known_error": "It was within 1.5 GPa of VASP's in 19 films. It depends on the quench, and isn't a prediction of a deposited film's stress.", "gpa": 3.7}, "thermal_conductivity": {"method": "Calculated by the harmonic theory of Allen and Feldman, in r²SCAN+rVV10 without spin, by our plane-wave PAW DFT code. That relaxed the cell's atoms again at its volume, to 0.003 eV/Å, and found its force constants by perturbation theory, at 500 eV and the k-point (¼, ¼, ¼). They were interpolated to 4×4×4 wavevectors, with the long-ranged forces of the Born charges. A mode's diffusivity sums its couplings to the others by the heat flux, and we gave that sum's delta function a Gaussian's standard deviation of 1.3 meV, which is four spacings of the lower half of the modes. The modes have Bose–Einstein statistics, and the structure is frozen at every temperature. Anharmonicity, the long free paths of sound waves, any electrons' heat and a film's interfaces are left out.", "known_error": "It failed its check, and can read far too low. For 17 films of silicon nitride, silicon and carbon at room temperature, it gave a median 0.7 of the measured value, and 0.4 to 1.0 for eight in ten. It told them apart no better than one constant does. Hydrogenated silicon came out at a third of the measured value, and a bulk diamond-like carbon at under a tenth. Three carbon films read 0.8 to 1.5 at room temperature, and 0.4 to 0.9 at 100 K.", "cautions": ["Some of these results are doubtful; see the notes after them."], "at_300_k_w_per_m_k": 0.618, "along_x_y_and_z_at_300_k_w_per_m_k": [0.546, 0.538, 0.769], "by_temperature_w_per_m_k": {"100 K": 0.342, "150 K": 0.459, "200 K": 0.534, "250 K": 0.583, "300 K": 0.618, "400 K": 0.66, "500 K": 0.683, "600 K": 0.697}, "notes_on_the_results": {"cautions": ["In this cell, halving or doubling the Gaussian changes the value at 100 K by 11%."]}}, "dielectric_response": {"method": "Perturbation theory in r²SCAN+rVV10 by our DFT code, on a shifted 2×2×2 mesh, with the ions' part from the harmonic modes at Γ. One soft mode can dominate that part in a cell.", "known_error": "These weren't checked against measurements, and defect levels in a quenched cell's gap can inflate them. In 16 cells the electronic constant was a median 7% above that of a method in VASP, and the static one 11%.", "electronic_dielectric_constant": 8.97, "static_dielectric_constant": 11.4, "mean_born_charges_e": {"H": -0.56, "N": -2.98, "Si": 1.12}}, "run_times": ["r²SCAN+rVV10 relaxation, perturbation theory with a field and Allen–Feldman sums in our DFT code (121 atoms): 1,749 s on 16 vCPUs (AMD EPYC)."]}